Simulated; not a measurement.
{"formula": "CsMnPO3F3", "space_group": "P2_1", "property": "altermagnetism and spin splitting", "method": {"name": "r²SCAN+U (U = 1.7 eV on Mn)", "program": "dft", "known_error": "Its classing of a given order agreed with a second analysis for all 137 antiferromagnets in our tests, and r²SCAN overstated the largest splitting by 40% in the one metal that we set against photoemission (Yang et al., arXiv:2405.12575)."}, "notes": ["These values belong to the calculated collinear order, which may well not be the real one, and another order would have others.", "The remaining notes are on the crystal's structure and ground state.", "In our tests on oxides, the gap in r²SCAN with a U missed measured ones by 0.5 eV on average, and was about as often too wide as too narrow.", "r²SCAN+U can choose the wrong magnetic order, or give one to a crystal that really has none."], "caution": "The crystal's structure or ground state is in some doubt; see the notes after the results.", "structure": {"cell": {"a": 7.595, "b": 9.949, "c": 7.667, "beta": 100.17}, "sites": [["Cs", "2a", 0.2345, 0, 0.2896], ["Cs", "2a", 0.2576, 0.2478, 0.7848], ["Mn", "2a", 0.0228, 0.8708, 0.7655], ["Mn", "2a", 0.2624, 0.6295, 0.4646], ["P", "2a", 0.1641, 0.632, 0.0518], ["P", "2a", 0.3959, 0.3523, 0.3598], ["O", "2a", 0.0394, 0.7115, 0.9119], ["O", "2a", 0.114, 0.4861, 0.0507], ["O", "2a", 0.1784, 0.7034, 0.2308], ["O", "2a", 0.2045, 0.3045, 0.357], ["O", "2a", 0.4156, 0.5046, 0.3656], ["O", "2a", 0.4782, 0.7773, 0.5017], ["F", "2a", 0.0036, 0.5151, 0.3972], ["F", "2a", 0.1259, 0.7594, 0.5583], ["F", "2a", 0.2337, 0.9386, 0.8778], ["F", "2a", 0.3176, 0.5404, 0.6736], ["F", "2a", 0.3559, 0.6426, 0.0067], ["F", "2a", 0.4404, 0.3103, 0.1759]], "relaxed_in": "r²SCAN+U (U = 1.7 eV on Mn)", "starting_structure": "a measured one from the Crystallography Open Database"}, "values": {"is_altermagnet": true, "largest_spin_moment_within_a_sphere_μB": 3.26, "wave_type": "d", "mean_splitting_in_the_top_1_eV_of_filled_states_eV": 0.01, "mean_splitting_in_the_bottom_1_eV_of_empty_states_eV": 0.002, "largest_splitting_in_those_filled_states_eV": 0.036, "is_clearly_below_other_sorts_of_order": false, "best_other_order_less_best_altermagnet_meV_per_magnetic_atom": 0.2}, "ground_state": {"method": "r²SCAN+U", "program": "dft", "energy_above_hull_meV_per_atom": 0, "magnetic_order": "antiferromagnetic", "kind_of_order_is_decided_in_this_method": false}, "notes_on_the_results": {"notes": ["In the calculated order, spins are opposed in all of the Mn1–Mn2 pairs at 3.62 Å and in none at 3.99 Å. An element's sites are numbered as they come in the structure. The real crystal's pattern can be another.", "It is an altermagnet, of d-wave type. No translation or inversion takes one spin's atoms to the other's, but a twofold screw rotation does. So the two spins' bands are split, with a sign that changes across two surfaces through Γ. Of the orders that were searched, the best that isn't an altermagnet lies within 0.5 meV per Mn of it, which is too close to rank. An order that alternates from cell to cell is no altermagnet. For each of the 7 distinct ways to double the cell, the one that is most like this order was also run, with no atom moved from this order's own relaxed structure. The lowest of those, which alternates across the (001) planes, lies 0.8 meV per Mn higher. The energy that is given for the best other order counts the lowest of the doubled cells too.", "The splittings leave out spin–orbit coupling, and are between each band and the same band of the other spin at its k-point. A mean splitting is over a mesh of 251 k-points that is skewed to keep off the planes where symmetry allows no splitting. The largest splitting found in the top 1 eV of the filled states is 0.036 eV, between −1.03 and −1.00 eV from the valence top, at a point near k = (0.27, 0.2, 0.15). Bands are paired in order of energy, which understates a splitting where they cross. Here k is in the reciprocal axes of the conventional cell.", "The remaining notes are on the crystal's structure and ground state.", "The magnetic order is undecided, since the lowest states are too close to rank with confidence.", "The gap depends on the order: in r²SCAN+U and on the same k-points, another state, with a net moment of 4.0 μB per formula unit, has a gap that is 0.22 eV narrower."]}, "run_times": {"this_property": ["r²SCAN+U single point with band energies (36 atoms, 72 k-points, bands at 125 k-points, spin-polarised): 3.1 min on 16 vCPUs (AMD EPYC).", "r²SCAN+U single point, 8 runs (spin-polarised): from 54 s (36 atoms, 48 k-points) to 77 s (72 atoms, 24 k-points) on 16 vCPUs, summing to 9.2 min.", "Together these used 3.3 vCPU-hours."]}}